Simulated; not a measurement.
{"formula": "PbTe", "space_group": "Fm-3m", "property": "surface energy and band edges", "of": {"face": "(2 1 0)", "termination": "PbTe, with PbTe at 1.45 Å beneath it as cut"}, "method": {"name": "r²SCAN+rVV10 on a slab, with HSE06 for the band edges that are marked so", "program": "dft", "known_error": "In our tests on ten faces, ionisation energies were on average 0.4 eV off in HSE06 and 0.8 in r²SCAN, and up to 1.1 and 1.7 too low (MgO), and seven faces' affinities 0.3 and 0.4 eV off on average, and up to 0.9 and 1.2; the surface energy is untested."}, "notes": ["The cut breaks 12.7 Pb–Te (3.25 Å) bonds per nm², for the two new faces together.", "The slab is bare and stoichiometric. A learned potential (PET-OMat) chose its cut and starting positions, from which r²SCAN+rVV10 relaxed it, with its middle held. A reconstruction may have been missed.", "The remaining notes are on the crystal's structure and ground state.", "The ground state's two gaps alone don't show whether spin–orbit coupling has inverted the bands.", "Without spin–orbit coupling, the gap in r²SCAN+rVV10 of a compound of Pb, Bi or Po can be far wider than the real one, as it is in PbTe and Bi₂Te₃.", "With spin–orbit coupling a gap in r²SCAN+rVV10 is usually too narrow, unless the bands are inverted, so it needn't be nearer the real one than the gap without."], "caution": "Some of these results are doubtful; see the notes after them.", "values": {"surface_energy_J_per_m2": 0.44, "ionisation_energy_eV": 4.76, "electron_affinity_eV": 3.74, "ionisation_energy_hse06_eV": 4.83, "electron_affinity_hse06_eV": 3.68, "gap_at_face_eV": 1.02, "tensile_surface_stress_averaged_over_directions_N_per_m": 0.2, "outer_atoms_move_out_from_slab_middle_A": {"Te": 0.0, "Pb": -0.24}}, "measured": ["The measured electron affinity is 4.6 ± 0.3 eV, by photoemission (Spicer and Lapeyre, Physical Review, 1965).", "A measured value depends on the face, and on how clean and flat the surface was.", "Measured on TePb (Fm-3m): electron affinity 4.6 eV (photoemission).", "Measured on PbTe (Fm-3m): electron affinity 4.6 eV.", "Measured on PbTe (Fm-3m): electron affinity 4.7 eV.", "Measured on PbTe (Fm-3m): ionisation energy 4.9 eV (photoemission threshold).", "Measured on PbTe (Fm-3m): ionisation energy 5 eV (photoemission threshold).", "Measured on PbTe (Fm-3m): ionisation energy 5 eV (sum of gap and electron affinity)."], "structure": {"cell": {"a": 6.492}, "sites": [["Pb", "4a", 0, 0, 0], ["Te", "4b", 0.5, 0.5, 0.5]], "relaxed_in": "r²SCAN+rVV10", "starting_structure": "a measured one from the Crystallography Open Database", "slab": {"atoms": 30, "thickness_A": 21.8, "surface_cell": {"a": 6.49, "b": 7.95, "gamma": 114.1}}}, "ground_state": {"method": "r²SCAN+rVV10", "program": "dft", "energy_above_hull_meV_per_atom": 0, "magnetic_order": "none"}, "notes_on_the_results": {"notes": ["The final run, on a finer mesh than the relaxation's, leaves forces of up to 0.13 eV/Å, so the moves are rough.", "The values leave out spin–orbit coupling, which takes the crystal's gap from 1.02 to 0.09 eV, and can move both band edges. If it inverts the bands, the real face may have states that cross the gap.", "Another cut of this face gives 0.46 J/m²."]}, "run_times": {"this_property": ["The learned potential PET-OMat, screening and relaxations of candidate slabs, 3 runs (at most 128 atoms): from 19 s (1 face) to 57 s (8 faces) on 16 vCPUs, summing to 1.7 min.", "r²SCAN+rVV10 relaxation in a fixed cell, 2 runs (16 k-points, cell with vacuum): 33 s (10 atoms, 4 steps) and 47 s (14 atoms, 3 steps) on 4 vCPUs (AMD EPYC).", "r²SCAN+rVV10 relaxation in a fixed cell, 8 runs (cell with vacuum): from 39 s (16 atoms, 12 k-points, 4 steps) to 12 min (60 atoms, 6 k-points, 4 steps) on 16 vCPUs (AMD EPYC), summing to 23 min.", "r²SCAN+rVV10 single point, 12 runs: from 3 s (2 atoms, 200 k-points) to 42 s (22 atoms, 4 k-points, cell with vacuum) on 4 vCPUs (AMD EPYC), summing to 3.5 min.", "r²SCAN+rVV10 single point, 7 runs (cell with vacuum): from 31 s (44 atoms, 2 k-points) to 4.0 min (60 atoms, 8 k-points) on 16 vCPUs, summing to 9.7 min.", "r²SCAN+rVV10 single point with band energies, 5 runs (cell with vacuum): from 10 s (14 atoms, 25 k-points, bands at 17 k-points) to 5.8 min (60 atoms, 8 k-points, bands at 14 k-points) on 16 vCPUs, summing to 11 min.", "r²SCAN+rVV10 single point with band energies, 2 runs (2 atoms, bands at 1 k-point): 2 s (6×6×6 k-mesh) and 2 s (5×5×5 k-mesh) on 4 vCPUs (AMD EPYC).", "HSE06 single point with band energies (2 atoms, 6×6×6 k-mesh, bands at 1 k-point): 7 s on 16 vCPUs (Intel Xeon).", "HSE06 single point, 4 runs (cell with vacuum): from 38 s (10 atoms, 9 k-points) to 8.3 min (22 atoms, 4 k-points) on 16 vCPUs (AMD EPYC), summing to 15 min.", "HSE06 single point (44 atoms, 2 k-points, cell with vacuum): 11 min on 32 vCPUs (AMD EPYC).", "Together these used 22 vCPU-hours.", "These runs were for 5 cuts of its faces together."]}}